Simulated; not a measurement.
{"formula": "AlP", "space_group": "F-43m", "property": "the optical frequencies, with the atoms that move in each", "method": {"name": "lattice dynamics at Γ, starting from the crystal as relaxed in HSE06+D3", "program": "our DFT code", "run_in": "HSE06+D3", "as_run": ["Our DFT code calculated the vibrations at Γ by perturbation theory in HSE06+D3, for the relaxed crystal."], "in_general": "The harmonic frequencies at the zone centre of the primitive cell are calculated in the ground state's own method and magnetic order, for a metal or an insulator. They leave out the longitudinal shift, anharmonicity and the rest of the zone, so they can't show that a crystal is stable. Against 15 or more crystals' measurements, r²SCAN's and HSE06's highest frequency was typically 2 or 3% off, more if soft. Our DFT code gives the force constants, or VASP the forces on displaced atoms, from which our own scripts take them. The scripts impose the crystal's symmetry and the acoustic sum rule, and find the modes."}, "notes": ["Our DFT code calculated the vibrations at Γ by perturbation theory in HSE06+D3, for the relaxed crystal."], "structure": {"cell": {"a": 5.42}, "sites": [["Al", "4a", 0, 0, 0], ["P", "4c", 0.25, 0.25, 0.25]], "relaxed_in": "HSE06+D3", "starting_structure": "a measured one from the Crystallography Open Database"}, "values": {"lowest_optical_vibration_at_Γ_in_cm⁻¹": 460, "highest_vibration_at_Γ_without_the_longitudinal_shift_in_cm⁻¹": 460}, "notes_on_the_results": {"notes": ["Optical vibrations at Γ in cm⁻¹: 460 (×3). Its kinetic energy is 53% Al and 47% P. In a polar crystal these are the transverse frequencies.", "Each element's frequency in cm⁻¹, if one of its atoms moved in every primitive cell, all in step, with the other atoms held, as a root mean square over sites and directions: Al 337 and P 314. That leaves out the forces between an atom and its own copies, the nearest 3.8 Å away, so an atom that moved alone could be far faster. The root mean square of all the frequencies at Γ, with the three acoustic ones as zero, is 326 cm⁻¹."]}, "run_times": {"this_calculation": ["Our DFT code, HSE06+D3 DFPT Γ-point phonons with their ground state (2 atoms, 6×6×6 k-mesh): 11 s on 16 vCPUs (Intel Xeon)."]}}